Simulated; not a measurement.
{"formula": "CaSi2O5", "space_group": "C2/c", "property": "cell", "units": {"volume": "Å³ per atom", "a": "Å", "b": "Å", "c": "Å", "β": "degrees"}, "notes": ["A calculated cell leaves out zero-point and thermal expansion, unless its method names them.", "A method without structure_from relaxed the crystal itself. Its time sums all of its runs on this crystal, with any search of magnetic orders. A method with structure_from starts from that ground state, whose runs its time leaves out, and so does one with relaxed_again_from, which then relaxes the crystal by its own method. Runs on elements and free atoms, which many crystals share, are mostly left out too. Machines differ, so like runs' times can differ severalfold. K-points are counted before symmetry."], "calculated": {"the local density approximation": [{"method": "LDA", "program": "our DFT code", "values": {"volume": 9.76, "a": 6.281, "b": 8.319, "c": 6.51, "β": 113.29}, "vCPU_hours": 0.12, "longest_run": "Our DFT code, LDA single point with band energies (16 atoms, 63 k-points, bands at 115 k-points): 26 s on 4 vCPUs (AMD EPYC)"}], "GGAs": [{"method": "AM05", "program": "VASP 6.6.1", "values": {"volume": 10.12, "a": 6.382, "b": 8.398, "c": 6.593, "β": 113.61}}, {"method": "BLYP", "program": "our DFT code", "values": {"volume": 10.58, "a": 6.505, "b": 8.52, "c": 6.685, "β": 113.91}, "vCPU_hours": 0.12, "longest_run": "Our DFT code, BLYP single point with band energies (16 atoms, 63 k-points, bands at 115 k-points): 25 s on 4 vCPUs (AMD EPYC)"}, {"method": "PBE", "program": "our DFT code", "values": {"volume": 10.36, "a": 6.441, "b": 8.465, "c": 6.637, "β": 113.65}, "vCPU_hours": 0.11, "longest_run": "Our DFT code, PBE single point with band energies (16 atoms, 63 k-points, bands at 115 k-points): 18 s on 4 vCPUs (AMD EPYC)"}, {"method": "PBEsol", "program": "our DFT code", "values": {"volume": 10.06, "a": 6.357, "b": 8.392, "c": 6.575, "β": 113.44}, "vCPU_hours": 0.12, "longest_run": "Our DFT code, PBEsol single point with band energies (16 atoms, 63 k-points, bands at 115 k-points): 25 s on 4 vCPUs (AMD EPYC)"}, {"method": "revPBE", "program": "our DFT code", "values": {"volume": 10.57, "a": 6.5, "b": 8.509, "c": 6.682, "β": 113.81}, "vCPU_hours": 0.13, "longest_run": "Our DFT code, revPBE single point with band energies (16 atoms, 63 k-points, bands at 115 k-points): 27 s on 4 vCPUs (AMD EPYC)"}, {"method": "RPBE", "program": "our DFT code", "values": {"volume": 10.64, "a": 6.52, "b": 8.524, "c": 6.697, "β": 113.85}, "vCPU_hours": 0.12, "longest_run": "Our DFT code, RPBE single point with band energies (16 atoms, 63 k-points, bands at 115 k-points): 29 s on 4 vCPUs (AMD EPYC)"}, {"method": "PBEsol, at 300 K with vibrations, on the crystal relaxed again in that", "program": "Our DFT code; the learned potential PET-OMAD; the learned potential PET-MAD; the learned potential PET-OMat", "relaxed_again_from": "r²SCAN", "calculation": "quasi-harmonic phonons", "notes": ["Learned potentials only chose its wavevectors and screened its stability."], "caution": "Some of these results are doubtful; see the notes after them.", "values": {"volume": 10.16}, "details": {"volume": "and 10.06 without them"}, "vCPU_hours": 11, "longest_run": "Our DFT code, PBEsol single point (64 atoms, 20 k-points): 54 s on 16 vCPUs (Intel Xeon)", "notes_on_the_results": {"notes": ["In DFT the crystal is stable at the wavevectors that were calculated, near the volume that zero-point motion gives it. It is stable throughout the zone in the learned potentials PET-OMAD and PET-OMat, on structures that the potentials relaxed and DFT didn't. But in the learned potential PET-MAD, which relaxes the structure in place of DFT, the crystal has an imaginary mode of 49i cm⁻¹ at rest or under a slight strain."]}}], "GGAs with dispersion forces": [{"method": "BEEF-vdW", "program": "VASP 6.6.1", "values": {"volume": 10.36, "a": 6.437, "b": 8.477, "c": 6.621, "β": 113.44}}, {"method": "optB86b-vdW", "program": "VASP 6.6.1", "values": {"volume": 10.15, "a": 6.363, "b": 8.434, "c": 6.581, "β": 113.17}}, {"method": "optB88-vdW", "program": "VASP 6.6.1", "values": {"volume": 10.2, "a": 6.379, "b": 8.451, "c": 6.59, "β": 113.21}}, {"method": "PBE+D3", "program": "our DFT code", "values": {"volume": 10.13, "a": 6.366, "b": 8.421, "c": 6.58, "β": 113.26}, "vCPU_hours": 0.09, "longest_run": "Our DFT code, PBE+D3 single point (16 atoms, 63 k-points, spin-polarised): 16 s on 4 vCPUs (AMD EPYC)"}, {"method": "rev-vdW-DF2", "program": "VASP 6.6.1", "values": {"volume": 10.16, "a": 6.37, "b": 8.438, "c": 6.584, "β": 113.22}}, {"method": "revPBE+D3", "program": "our DFT code", "values": {"volume": 10.1, "a": 6.35, "b": 8.423, "c": 6.567, "β": 113.05}, "vCPU_hours": 0.13, "longest_run": "Our DFT code, revPBE+D3 single point (16 atoms, 294 k-points): 25 s on 4 vCPUs (AMD EPYC)"}, {"method": "rVV10", "program": "VASP 6.6.1", "values": {"volume": 10.36, "a": 6.417, "b": 8.497, "c": 6.616, "β": 113.23}}, {"method": "vdW-DF-cx", "program": "VASP 6.6.1", "values": {"volume": 10.1, "a": 6.349, "b": 8.419, "c": 6.573, "β": 113.16}}, {"method": "vdW-DF2", "program": "VASP 6.6.1", "values": {"volume": 10.65, "a": 6.49, "b": 8.573, "c": 6.671, "β": 113.41}}, {"method": "vdW-DF3-opt2", "program": "VASP 6.6.1", "values": {"volume": 10.12, "a": 6.357, "b": 8.428, "c": 6.575, "β": 113.19}}], "meta-GGAs": [{"method": "LAK", "program": "VASP 6.6.1", "values": {"volume": 10.11, "a": 6.378, "b": 8.421, "c": 6.564, "β": 113.36}}, {"method": "MS2", "program": "VASP 6.6.1", "values": {"volume": 10.03, "a": 6.358, "b": 8.39, "c": 6.558, "β": 113.41}}, {"method": "revTPSS", "program": "VASP 6.6.1", "values": {"volume": 10.15, "a": 6.375, "b": 8.423, "c": 6.585, "β": 113.34}}, {"method": "r²SCAN", "program": "our DFT code", "values": {"volume": 10.04, "a": 6.355, "b": 8.393, "c": 6.561, "β": 113.35}, "vCPU_hours": 0.16, "longest_run": "Our DFT code, r²SCAN single point (16 atoms, 294 k-points): 15 s on 16 vCPUs (Intel Xeon)"}, {"method": "r²SCAN", "program": "VASP 6.6.1", "values": {"volume": 10.04, "a": 6.354, "b": 8.391, "c": 6.56, "β": 113.35}}, {"method": "r²SCAN+D3", "program": "our DFT code", "values": {"volume": 9.94, "a": 6.323, "b": 8.372, "c": 6.537, "β": 113.18}, "vCPU_hours": 0.21, "longest_run": "Our DFT code, r²SCAN+D3 single point (16 atoms, 294 k-points): 19 s on 16 vCPUs (AMD EPYC)"}, {"method": "r²SCAN+D4", "program": "our DFT code", "values": {"volume": 9.97, "a": 6.331, "b": 8.377, "c": 6.544, "β": 113.23}, "vCPU_hours": 0.33, "longest_run": "Our DFT code, r²SCAN+D4 single point (16 atoms, 294 k-points): 38 s on 16 vCPUs (Intel Xeon)"}, {"method": "r²SCAN+rVV10", "program": "our DFT code", "values": {"volume": 9.96, "a": 6.326, "b": 8.381, "c": 6.539, "β": 113.14}, "vCPU_hours": 0.15, "longest_run": "Our DFT code, r²SCAN+rVV10 single point with band energies (16 atoms, 63 k-points, bands at 28 k-points): 16 s on 4 vCPUs (AMD EPYC)"}, {"method": "SCAN", "program": "VASP 6.6.1", "values": {"volume": 9.98, "a": 6.339, "b": 8.38, "c": 6.545, "β": 113.29}}, {"method": "r²SCAN, at 300 K with vibrations", "program": "Our DFT code; the learned potential PET-OMAD; the learned potential PET-MAD; the learned potential PET-OMat", "structure_from": "r²SCAN", "calculation": "quasi-harmonic phonons", "notes": ["Learned potentials only chose its wavevectors and screened its stability."], "caution": "Some of these results are doubtful; see the notes after them.", "values": {"volume": 10.14}, "details": {"volume": "and 10.04 without them"}, "vCPU_hours": 16, "longest_run": "Our DFT code, r²SCAN single point (64 atoms, 25 k-points): 1.7 min on 16 vCPUs (Intel Xeon)", "notes_on_the_results": {"notes": ["In DFT the crystal is stable at the wavevectors that were calculated, near the volume that zero-point motion gives it. It is stable throughout the zone in the learned potentials PET-OMAD and PET-OMat, on structures that the potentials relaxed and DFT didn't. But in the learned potential PET-MAD, which relaxes the structure in place of DFT, the crystal has an imaginary mode of 49i cm⁻¹ at rest or under a slight strain."]}}], "hybrid functionals": [{"method": "B3LYP", "program": "our DFT code", "values": {"volume": 10.25, "a": 6.426, "b": 8.436, "c": 6.617, "β": 113.82}, "vCPU_hours": 0.44, "longest_run": "Our DFT code, B3LYP relaxation (16 atoms, 3×3×3 k-mesh, 6 steps): 29 s on 16 vCPUs (Intel Xeon)"}, {"method": "HSE06", "program": "our DFT code", "values": {"volume": 10.05, "a": 6.369, "b": 8.381, "c": 6.575, "β": 113.62}, "vCPU_hours": 0.4, "longest_run": "Our DFT code, HSE06 single point with band energies (16 atoms, 45 k-points, bands at 2 k-points): 24 s on 16 vCPUs (Intel Xeon)"}, {"method": "HSE06+D3", "program": "our DFT code", "values": {"volume": 9.81, "a": 6.293, "b": 8.334, "c": 6.516, "β": 113.22}, "vCPU_hours": 0.43, "longest_run": "Our DFT code, HSE06+D3 relaxation (16 atoms, 3×3×3 k-mesh, 6 steps): 43 s on 16 vCPUs (Intel Xeon)"}, {"method": "HSEsol", "program": "our DFT code", "values": {"volume": 9.85, "a": 6.311, "b": 8.333, "c": 6.531, "β": 113.46}, "vCPU_hours": 0.71, "longest_run": "Our DFT code, HSEsol relaxation (16 atoms, 3×3×3 k-mesh, 7 steps): 81 s on 16 vCPUs (AMD EPYC)"}, {"method": "PBE0", "program": "our DFT code", "values": {"volume": 10.04, "a": 6.366, "b": 8.381, "c": 6.572, "β": 113.6}, "vCPU_hours": 0.53, "longest_run": "Our DFT code, PBE0 relaxation (16 atoms, 3×3×3 k-mesh, 5 steps): 55 s on 16 vCPUs (Intel Xeon)"}, {"method": "r²SCAN0", "program": "our DFT code", "values": {"volume": 9.87, "a": 6.318, "b": 8.346, "c": 6.528, "β": 113.36}, "vCPU_hours": 0.38, "longest_run": "Our DFT code, r²SCAN0 relaxation (16 atoms, 3×3×3 k-mesh, 6 steps): 22 s on 16 vCPUs (Intel Xeon)"}, {"method": "r²SCANh", "program": "our DFT code", "values": {"volume": 9.97, "a": 6.34, "b": 8.373, "c": 6.548, "β": 113.36}, "vCPU_hours": 0.33, "longest_run": "Our DFT code, r²SCANh relaxation (16 atoms, 3×3×3 k-mesh, 5 steps): 18 s on 16 vCPUs (Intel Xeon)"}], "quantum Monte Carlo and coupled clusters": [{"method": "AFQMC", "program": "Our DFT code; VASP 6.6.1", "structure_from": "r²SCAN", "calculation": "AFQMC on the volume", "qualified_as": {"volume": "in a supercell of 16 atoms, carried to the infinite crystal by the RPA"}, "uncertainty_of_the_calculation": {"volume": 0.11}, "notes": ["Our DFT code calculated the energy by auxiliary-field quantum Monte Carlo (AFQMC) at 9.08, 10.04 and 11.10 Å³ per atom, in a supercell of 16 atoms at one k-point, with a basis made from PBEsol's orbitals. VASP carried it to the infinite crystal by the random-phase approximation (RPA) on Hartree–Fock orbitals. The cell's shape changes as it does under a slight pressure in r²SCAN. At each volume, r²SCAN relaxed the atoms."], "values": {"volume": 10.05}}]}, "without_a_value": [{"methods": ["OFR2 in VASP"], "why": "Our set-up doesn't run it."}], "notes_on_the_results": {"notes": ["The starting structure is a guess that was made from an entry of the Crystallography Open Database, and that a learned potential may have relaxed, with 16 atoms in the primitive cell."]}}